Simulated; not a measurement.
{"formula": "Mn4Cu2Ga2N", "space_group": "P4/mmm", "property": "orbital make-up of the electronic states", "method": {"name": "r²SCAN, with Löwdin's projections of the states", "program": "our DFT code", "known_error": "In our tests on 61 crystals, our DFT code and VASP agreed within 0.05 eV on a centre and 1 point on a share nine times in ten, but another choice of orbitals often changes a share by 10 to 60% of itself, and typically moves a centre by 0.1 eV, or by 0.3 for an early metal's d and 0.7 for a metal's p."}, "notes": ["Our DFT code projects the states on free atoms' orbitals, made orthogonal by Löwdin's method, and our own script averages over energy, so counts and shares are approximate.", "A shell's centre is the mean energy of the middle 80% of its filled states, over all its element's atoms, and its marks are the means around their 10% and 90% points. Its count includes its share of the bonds, so a formally empty shell has one too.", "What a shell has below the lowest energy that is counted, as in the 2s bands of N, O and F, is left out, so its count can be short.", "Energies are from the Fermi level, and states are counted down to −12 eV, or −17 for Ga 4s. A shell may have gaps between its marks, so its centre is a mean and needn't be a level. Weight in a distant band can pull a mark far out, and the centre too.", "Densities of states are of both spins, and are converged to about 5%, except beside narrow peaks and in dips. Those at the Fermi level are averaged over about 0.1 eV, so beside a steep edge they take in its tail.", "The rest of the states lies in shells that aren't named, such as most elements' outer s, or in no orbital, as between the atoms. Most metals' empty p shells aren't projected on, so their neighbours' counts and shares take in part of that weight.", "The remaining notes are on the crystal's structure and ground state.", "r²SCAN can give a metal moments that are too large, or that the real one lacks, and can choose the wrong order.", "r²SCAN's large moments on Mn made several metals' volumes over 5% too large in our tests."], "caution": "The crystal's structure or ground state is in some doubt; see the notes after the results.", "values": {"filled_shells": {"Mn 3d": {"electrons_per_atom": 5.6, "centre_eV": -2.94, "lower_mark_eV": -5.5, "upper_mark_eV": -0.9}, "Cu 3d": {"electrons_per_atom": 9.7, "centre_eV": -3.42, "lower_mark_eV": -4.5, "upper_mark_eV": -2.3}, "Ga 4s": {"electrons_per_atom": 1.4, "centre_eV": -7.0, "lower_mark_eV": -9.3, "upper_mark_eV": -1.7}, "Ga 4p": {"electrons_per_atom": 2.8, "centre_eV": -3.45, "lower_mark_eV": -6.8, "upper_mark_eV": -0.7}, "N 2p": {"electrons_per_atom": 4.4, "centre_eV": -6.18, "lower_mark_eV": -7.9, "upper_mark_eV": -2.5}}, "states_at_the_fermi_level_per_eV_per_atom": 0.37, "mean_states_per_eV_per_atom_in_ranges_from_the_fermi_level": {"−1.5 to 0 eV": 0.52, "−0.3 to 0 eV": 0.46, "0 to 0.3 eV": 0.4, "0 to 1.5 eV": 0.5}, "shares_at_the_fermi_level_percent": {"Mn 3d": 60, "Ga 4p": 17, "Cu 3d": 5, "Ga 4s": 3, "N 2p": 2, "the rest": 12}, "states_at_the_fermi_level_per_eV_per_atom_of_its_element": {"Mn 3d": 0.5, "Cu 3d": 0.081, "Ga 4s": 0.05, "Ga 4p": 0.29, "N 2p": 0.064}}, "structure": {"cell": {"a": 3.904, "c": 7.549}, "sites": [["Mn", "2e", 0, 0.5, 0.5], ["Mn", "2g", 0, 0, 0.229], ["Cu", "2f", 0, 0.5, 0], ["Ga", "2h", 0.5, 0.5, 0.2275], ["N", "1b", 0, 0, 0.5]], "relaxed_in": "r²SCAN", "starting_structure": "a calculated one, made by putting other elements into a structure from the Materials Project or the Crystallography Open Database and relaxing it with the learned potential PET-OMat"}, "ground_state": {"method": "r²SCAN", "program": "our DFT code", "energy_above_hull_meV_per_atom": 38, "magnetic_order": "antiferromagnetic"}, "notes_on_the_results": {"notes": ["Within 1.5 eV of the Fermi level the density of states, per eV and atom and averaged over about 0.1 eV, is highest (0.76) at +1.30 eV. Within 1.5 eV of the Fermi level it is lowest (0.31) at +0.50 eV.", "The remaining notes are on the crystal's structure and ground state.", "In its magnetic order, a distortion strains the crystal by up to 0.8% and shifts atoms by up to 0.05 Å, which is averaged out in the structure that is given."]}, "run_times": {"this_property": ["Our DFT code, r²SCAN single point with density of states (18 atoms, 245 k-points, 1,296-point k-mesh for the density of states, spin-polarised): 4.5 min on 16 vCPUs (AMD EPYC)."]}}